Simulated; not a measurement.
{"formula": "CaSiN2", "space_group": "Pbca", "property": "relaxed structure and ground state", "method": {"name": "rev-vdW-DF2", "program": "VASP 6.6.1", "in_general": "The crystal is relaxed with density functional theory in VASP, a plane-wave PAW code, using rev-vdW-DF2, a nonlocal van der Waals functional, with spin. DFT starts from a learned potential's guess (PET-MAD or PET-OMat) where that lies near the starting structure, and from the starting structure too where the guess goes far. A few collinear magnetic orders are tried wherever a moment survives, and the relaxation keeps the starting symmetry unless such an order lowers it. All this is at 0 K, for perfectly ordered crystals, without zero-point energy, spin–orbit coupling or a Hubbard U. VASP gives the energies, forces and stresses, and our own optimiser moves the atoms and the cell, with the stress corrected for the finite cutoff."}, "values": {"volume_Å3_per_atom": 12.1, "density_g_per_cm3": 3.3, "formation_energy_eV_per_atom": -1.379, "band_gap_eV": 3.5, "least_direct_gap_eV": 3.5, "magnetic_order": "none"}, "structure": {"cell": {"a": 5.117, "b": 10.187, "c": 14.857}, "sites": [["Ca", "8c", 0.1528, 0.2258, 0.1875], ["Ca", "8c", 0.2407, 0.509, 0.5651], ["Si", "8c", 0.1822, 0.2297, 0.4372], ["Si", "8c", 0.2265, 0.5168, 0.8119], ["N", "8c", 0.0982, 0.5235, 0.2147], ["N", "8c", 0.1527, 0.7232, 0.0362], ["N", "8c", 0.1952, 0.5716, 0.4098], ["N", "8c", 0.2219, 0.1817, 0.8371]], "relaxed_in": "rev-vdW-DF2", "starting_structure": "a measured one from the Crystallography Open Database", "before_relaxation": {"space_group": "Pbca", "cell": {"a": 5.123, "b": 10.207, "c": 14.823}, "sites": [["Ca", "8c", 0.1538, 0.2259, 0.1876], ["Ca", "8c", 0.2414, 0.5097, 0.565], ["Si", "8c", 0.1828, 0.23, 0.4372], ["Si", "8c", 0.2265, 0.5166, 0.8121], ["N", "8c", 0.0949, 0.5226, 0.2155], ["N", "8c", 0.1495, 0.7239, 0.0354], ["N", "8c", 0.1972, 0.5732, 0.409], ["N", "8c", 0.2238, 0.1798, 0.8382]]}}, "measured": ["Measured at 150 K: a = 5.123 Å, b = 10.207 Å and c = 14.823 Å (Gál et al., Inorganic Chemistry, 2004; COD 4311197). The relaxed volume is 0.1% smaller. In the measured cell, the relaxed fractional coordinates put every atom within 0.03 Å of its measured place."], "notes_on_the_results": {"notes": ["Relaxed CaSiN₂: space group Pbca, 64 atoms in the primitive cell, 12.10 Å³ per atom, 3.30 g/cm³", "Neighbours: Ca1 has 8 N (4 at 2.43 to 2.46 and 4 at 2.78 to 3.08 Å), 2 Si at 3.04 and 3.11 Å and 1 Ca at 3.04 Å. Ca2 has 6 N (4 at 2.39 to 2.47 and 2 at 2.80 to 3.02 Å), 1 Si at 2.97 Å and 1 Ca at 3.04 Å [1 more N at 3.29 Å]. Si1 and Si2 have 4 N at 1.74 to 1.78 Å [SiN₄ tetrahedron, angles 103 to 121°]. N1 and N3 have 2 Si at 1.75 to 1.78 Å (125 to 128° apart) and 4 Ca (2 at 2.39 to 2.46 and 2 at 2.78 to 3.07 Å). N2 and N4 have 2 Si at 1.74 to 1.76 Å (130 to 134° apart) and 3 Ca (2 at 2.43 to 2.47 and 1 at 2.80 to 3.08 Å). The shortest Si–Si distance is 3.13 Å.", "Formation energy: −1.379 eV per atom, from fcc Ca (space group Fm-3m), Si (space group Fd-3m) and N₂ molecules.", "Magnetism: no moments survive from a start with parallel spins.", "Band gap (rev-vdW-DF2): 3.50 eV, direct, at Γ."]}, "run_times": {"this_calculation": ["The learned potential PET-MAD, first guess at the structure, which DFT may not use (64 atoms): 13 s on 4 vCPUs (Intel Xeon).", "VASP, rev-vdW-DF2 single point, 2 runs (64 atoms): 4.5 min (6 k-points, spin-polarised, light settings) and 17 min (30 k-points) on 32 vCPUs (Intel Xeon).", "The learned potential PET-OMat, finite-difference Hessian to precondition DFT's relaxation (64 atoms): 14 s on 4 vCPUs (AMD EPYC).", "VASP, rev-vdW-DF2 relaxation (64 atoms, 6 k-points, 3 steps): 12 min on 32 vCPUs (Intel Xeon).", "VASP, rev-vdW-DF2 single point with band energies (64 atoms, 16 k-points, bands at 47 k-points): 21 min on 32 vCPUs (Intel Xeon).", "Together these used 29 vCPU-hours."]}}